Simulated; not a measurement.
{"series": "Responses to fields and strains: AlN with 4 Zn on cation sites and 4 X on cation sites, in a cell of 48 formula units, as a film at -2% strain", "what_changes": "the element X", "about": "These values are gathered from the members' own records, and the series may have further members that aren't given here. A pair of members is compared in the methods that have both. The methods disagree on it if two put it in opposite orders, each by more than any stated margin, and it's otherwise too close to tell if one is within that margin. Signs are counted likewise. A percentage is null where the mean size is within the margin. Agreement between methods doesn't show that they're right.", "quantities": [{"quantity": "the wurtzite phase's static permittivity along c", "methods_and_checks": ["DFT, for one domain at 0 K, from structures that the learned potential PET-MAD proposed. Each functional has its own relaxations. Against measurements, the static permittivity of stress-free cells in r²SCAN+rVV10 had errors of −35 to +15% (9 values) in AlN and its alloys."], "members": [{"member": "Ti", "r²SCAN+rVV10": 10.71, "r²SCAN": 10.76, "PBEsol": 11.47, "LDA": 11.19}, {"member": "Zr", "r²SCAN+rVV10": 11.12, "r²SCAN": 11.2, "PBEsol": 11.93, "LDA": 11.61}, {"member": "Hf", "r²SCAN+rVV10": 10.76, "r²SCAN": 10.83, "PBEsol": 11.52, "LDA": 11.2}, {"member": "Si", "r²SCAN+rVV10": 9.2, "r²SCAN": 9.25, "PBEsol": 9.84, "LDA": 9.56}], "agreement": {"margin": 0.05, "all methods": {"on_each_member's_sign": {"agree": 4, "disagree": 0}, "on_each_pair's_order": {"agree": 5, "disagree": 0, "too_close_to_tell": 1}}, "r²SCAN against r²SCAN+rVV10": {"on_each_member's_sign": {"agree": 4, "disagree": 0}, "on_each_pair's_order": {"agree": 5, "disagree": 0, "too_close_to_tell": 1}, "mean_difference": 0.0625, "mean_absolute_difference_as_percent_of_the_mean_size": 0.6, "mean_absolute_difference_in_changes_between_members_as_percent_of_their_mean_size": 1.9}, "PBEsol against r²SCAN+rVV10": {"on_each_member's_sign": {"agree": 4, "disagree": 0}, "on_each_pair's_order": {"agree": 5, "disagree": 0, "too_close_to_tell": 1}, "mean_difference": 0.743, "mean_absolute_difference_as_percent_of_the_mean_size": 7.1, "mean_absolute_difference_in_changes_between_members_as_percent_of_their_mean_size": 8.8}, "LDA against r²SCAN+rVV10": {"on_each_member's_sign": {"agree": 4, "disagree": 0}, "on_each_pair's_order": {"agree": 5, "disagree": 0, "too_close_to_tell": 1}, "mean_difference": 0.442, "mean_absolute_difference_as_percent_of_the_mean_size": 4.2, "mean_absolute_difference_in_changes_between_members_as_percent_of_their_mean_size": 7.4}}}, {"quantity": "the wurtzite phase's e33, in C/m²", "methods_and_checks": ["DFT, for one domain at 0 K, from structures that the learned potential PET-MAD proposed. Each functional has its own relaxations. Against measurements, the constants e of stress-free cells in r²SCAN+rVV10 had errors of −13 to +24% (14 values) in AlN and its alloys."], "members": [{"member": "Ti", "r²SCAN+rVV10": 1.29, "r²SCAN": 1.24, "PBEsol": 1.36, "LDA": 1.43}, {"member": "Zr", "r²SCAN+rVV10": 1.39, "r²SCAN": 1.34, "PBEsol": 1.48, "LDA": 1.55}, {"member": "Hf", "r²SCAN+rVV10": 1.4, "r²SCAN": 1.35, "PBEsol": 1.48, "LDA": 1.55}, {"member": "Si", "r²SCAN+rVV10": 1.06, "r²SCAN": 1.02, "PBEsol": 1.13, "LDA": 1.19}], "agreement": {"margin": 0.015, "all methods": {"on_each_member's_sign": {"agree": 4, "disagree": 0}, "on_each_pair's_order": {"agree": 5, "disagree": 0, "too_close_to_tell": 1}}, "r²SCAN against r²SCAN+rVV10": {"on_each_member's_sign": {"agree": 4, "disagree": 0}, "on_each_pair's_order": {"agree": 5, "disagree": 0, "too_close_to_tell": 1}, "mean_difference": -0.0475, "mean_absolute_difference_as_percent_of_the_mean_size": 3.7, "mean_absolute_difference_in_changes_between_members_as_percent_of_their_mean_size": 2.7}, "PBEsol against r²SCAN+rVV10": {"on_each_member's_sign": {"agree": 4, "disagree": 0}, "on_each_pair's_order": {"agree": 5, "disagree": 0, "too_close_to_tell": 1}, "mean_difference": 0.0775, "mean_absolute_difference_as_percent_of_the_mean_size": 6.0, "mean_absolute_difference_in_changes_between_members_as_percent_of_their_mean_size": 6.3}, "LDA against r²SCAN+rVV10": {"on_each_member's_sign": {"agree": 4, "disagree": 0}, "on_each_pair's_order": {"agree": 5, "disagree": 0, "too_close_to_tell": 1}, "mean_difference": 0.145, "mean_absolute_difference_as_percent_of_the_mean_size": 11.3, "mean_absolute_difference_in_changes_between_members_as_percent_of_their_mean_size": 8.9}}}, {"quantity": "the wurtzite phase's d33 with its plane clamped, in pm/V", "methods_and_checks": ["DFT, for one domain at 0 K, from structures that the learned potential PET-MAD proposed. Each functional has its own relaxations. Against measurements, the constants d of stress-free cells in r²SCAN+rVV10 had errors of −22 to +28% (9 values) in AlN and its alloys."], "members": [{"member": "Ti", "r²SCAN+rVV10": 3.33, "r²SCAN": 3.2, "PBEsol": 3.77, "LDA": 3.8}, {"member": "Zr", "r²SCAN+rVV10": 3.71, "r²SCAN": 3.58, "PBEsol": 4.25, "LDA": 4.26}, {"member": "Hf", "r²SCAN+rVV10": 3.72, "r²SCAN": 3.6, "PBEsol": 4.25, "LDA": 4.25}, {"member": "Si", "r²SCAN+rVV10": 2.43, "r²SCAN": 2.34, "PBEsol": 2.77, "LDA": 2.79}], "agreement": {"margin": 0.05, "all methods": {"on_each_member's_sign": {"agree": 4, "disagree": 0}, "on_each_pair's_order": {"agree": 5, "disagree": 0, "too_close_to_tell": 1}}, "r²SCAN against r²SCAN+rVV10": {"on_each_member's_sign": {"agree": 4, "disagree": 0}, "on_each_pair's_order": {"agree": 5, "disagree": 0, "too_close_to_tell": 1}, "mean_difference": -0.118, "mean_absolute_difference_as_percent_of_the_mean_size": 3.6, "mean_absolute_difference_in_changes_between_members_as_percent_of_their_mean_size": 3.1}, "PBEsol against r²SCAN+rVV10": {"on_each_member's_sign": {"agree": 4, "disagree": 0}, "on_each_pair's_order": {"agree": 5, "disagree": 0, "too_close_to_tell": 1}, "mean_difference": 0.462, "mean_absolute_difference_as_percent_of_the_mean_size": 14.0, "mean_absolute_difference_in_changes_between_members_as_percent_of_their_mean_size": 16.2}, "LDA against r²SCAN+rVV10": {"on_each_member's_sign": {"agree": 4, "disagree": 0}, "on_each_pair's_order": {"agree": 5, "disagree": 0, "too_close_to_tell": 1}, "mean_difference": 0.477, "mean_absolute_difference_as_percent_of_the_mean_size": 14.5, "mean_absolute_difference_in_changes_between_members_as_percent_of_their_mean_size": 14.8}}}, {"quantity": "the wurtzite phase's thickness coupling kt², in %", "methods_and_checks": ["DFT, for one domain at 0 K, from structures that the learned potential PET-MAD proposed. Each functional has its own relaxations. Against measurements, the coupling of stress-free cells in r²SCAN+rVV10 had errors of −4 to +94% (7 values) in AlN and its alloys."], "members": [{"member": "Ti", "r²SCAN+rVV10": 4.3, "r²SCAN": 4.0, "PBEsol": 4.8, "LDA": 5.2}, {"member": "Zr", "r²SCAN+rVV10": 5.0, "r²SCAN": 4.6, "PBEsol": 5.6, "LDA": 6.0}, {"member": "Hf", "r²SCAN+rVV10": 5.2, "r²SCAN": 4.8, "PBEsol": 5.8, "LDA": 6.2}, {"member": "Si", "r²SCAN+rVV10": 3.1, "r²SCAN": 2.8, "PBEsol": 3.5, "LDA": 3.8}], "agreement": {"margin": 0.15, "all methods": {"on_each_member's_sign": {"agree": 4, "disagree": 0}, "on_each_pair's_order": {"agree": 6, "disagree": 0}}, "r²SCAN against r²SCAN+rVV10": {"on_each_member's_sign": {"agree": 4, "disagree": 0}, "on_each_pair's_order": {"agree": 6, "disagree": 0}, "mean_difference": -0.35, "mean_absolute_difference_as_percent_of_the_mean_size": 8.0, "mean_absolute_difference_in_changes_between_members_as_percent_of_their_mean_size": 5.7}, "PBEsol against r²SCAN+rVV10": {"on_each_member's_sign": {"agree": 4, "disagree": 0}, "on_each_pair's_order": {"agree": 6, "disagree": 0}, "mean_difference": 0.525, "mean_absolute_difference_as_percent_of_the_mean_size": 11.9, "mean_absolute_difference_in_changes_between_members_as_percent_of_their_mean_size": 10.0}, "LDA against r²SCAN+rVV10": {"on_each_member's_sign": {"agree": 4, "disagree": 0}, "on_each_pair's_order": {"agree": 6, "disagree": 0}, "mean_difference": 0.9, "mean_absolute_difference_as_percent_of_the_mean_size": 20.5, "mean_absolute_difference_in_changes_between_members_as_percent_of_their_mean_size": 14.3}}}, {"quantity": "the wurtzite phase's C33, in GPa", "methods_and_checks": ["DFT, for one domain at 0 K, from structures that the learned potential PET-MAD proposed. Each functional has its own relaxations. Against measurements, the stiffness of stress-free cells in r²SCAN+rVV10 had errors of −16 to +14% (19 values) in AlN and its alloys."], "members": [{"member": "Ti", "r²SCAN+rVV10": 388.0, "r²SCAN": 387.0, "PBEsol": 360.0, "LDA": 377.0}, {"member": "Zr", "r²SCAN+rVV10": 375.0, "r²SCAN": 373.0, "PBEsol": 347.0, "LDA": 364.0}, {"member": "Hf", "r²SCAN+rVV10": 376.0, "r²SCAN": 374.0, "PBEsol": 348.0, "LDA": 366.0}, {"member": "Si", "r²SCAN+rVV10": 437.0, "r²SCAN": 434.0, "PBEsol": 407.0, "LDA": 428.0}], "agreement": {"margin": 1.5, "all methods": {"on_each_member's_sign": {"agree": 4, "disagree": 0}, "on_each_pair's_order": {"agree": 5, "disagree": 0, "too_close_to_tell": 1}}, "r²SCAN against r²SCAN+rVV10": {"on_each_member's_sign": {"agree": 4, "disagree": 0}, "on_each_pair's_order": {"agree": 5, "disagree": 0, "too_close_to_tell": 1}, "mean_difference": -2.0, "mean_absolute_difference_as_percent_of_the_mean_size": 0.5, "mean_absolute_difference_in_changes_between_members_as_percent_of_their_mean_size": 3.0}, "PBEsol against r²SCAN+rVV10": {"on_each_member's_sign": {"agree": 4, "disagree": 0}, "on_each_pair's_order": {"agree": 5, "disagree": 0, "too_close_to_tell": 1}, "mean_difference": -28.5, "mean_absolute_difference_as_percent_of_the_mean_size": 7.2, "mean_absolute_difference_in_changes_between_members_as_percent_of_their_mean_size": 3.0}, "LDA against r²SCAN+rVV10": {"on_each_member's_sign": {"agree": 4, "disagree": 0}, "on_each_pair's_order": {"agree": 5, "disagree": 0, "too_close_to_tell": 1}, "mean_difference": -10.2, "mean_absolute_difference_as_percent_of_the_mean_size": 2.6, "mean_absolute_difference_in_changes_between_members_as_percent_of_their_mean_size": 3.5}}}]}